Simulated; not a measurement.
{"formula": "Ca2Ag3Ge", "space_group": "Fmmm", "property": "orbital make-up of the electronic states", "method": {"name": "r²SCAN, with Löwdin's projections of the states", "program": "our DFT code", "known_error": "In our tests on 61 crystals, our DFT code and VASP agreed within 0.05 eV on a centre and 1 point on a share nine times in ten, but another choice of orbitals often changes a share by 10 to 60% of itself, and typically moves a centre by 0.1 eV, or by 0.3 for an early metal's d and 0.7 for a metal's p."}, "notes": ["Our DFT code projects the states on free atoms' orbitals, made orthogonal by Löwdin's method, and our own script averages over energy, so counts and shares are approximate.", "A shell's centre is the mean energy of the middle 80% of its filled states, over all its element's atoms, and its marks are the means around their 10% and 90% points. Its count includes its share of the bonds, so a formally empty shell has one too.", "Energies are from the Fermi level, and states are counted down to −12 eV, or −17 for Ge 4s and Ge 4p. A shell may have gaps between its marks, so its centre is a mean and needn't be a level. Weight in a distant band can pull a mark far out, and the centre too.", "Densities of states are of both spins, and are converged to about 5%, except beside narrow peaks and in dips. Those at the Fermi level are averaged over about 0.1 eV, so beside a steep edge they take in its tail.", "The rest of the states lies in shells that aren't named, such as most elements' outer s, or in no orbital, as between the atoms. Most metals' empty p shells aren't projected on, so their neighbours' counts and shares take in part of that weight.", "The empty d shell of Ca is projected on for the shares, and not for the counts.", "The d shell of Ca is wide enough to take in part of the neighbours' states, so its weight at the Fermi level can be too high."], "structure": {"cell": {"a": 7.436, "b": 9.169, "c": 16.102}, "sites": [["Ca", "8f", 0.25, 0.25, 0.25], ["Ca", "8g", 0.2437, 0, 0], ["Ag", "8i", 0, 0, 0.171], ["Ag", "16m", 0, 0.2433, 0.4153], ["Ge", "8i", 0, 0, 0.3341]], "relaxed_in": "r²SCAN", "starting_structure": "a calculated one from the Alexandria database"}, "values": {"filled_shells": {"Ag 4d": {"electrons_per_atom": 9.9, "centre_eV": -4.91, "lower_mark_eV": -5.7, "upper_mark_eV": -4.0}, "Ge 4s": {"electrons_per_atom": 1.7, "centre_eV": -8.22, "lower_mark_eV": -9.1, "upper_mark_eV": -2.7}, "Ge 4p": {"electrons_per_atom": 3.8, "centre_eV": -2.02, "lower_mark_eV": -5.1, "upper_mark_eV": -0.3}}, "states_at_the_fermi_level_per_eV_per_atom": 0.36, "mean_states_per_eV_per_atom_in_ranges_from_the_fermi_level": {"−1.5 to 0 eV": 0.43, "−0.3 to 0 eV": 0.39, "0 to 0.3 eV": 0.34, "0 to 1.5 eV": 0.42}, "shares_at_the_fermi_level_percent": {"Ge 4p": 37, "Ca 3d": 28, "Ag 4d": 6, "Ge 4s": 2, "the rest": 26}, "states_at_the_fermi_level_per_eV_per_atom_of_its_element": {"Ca 3d": 0.3, "Ag 4d": 0.046, "Ge 4s": 0.039, "Ge 4p": 0.81}}, "ground_state": {"method": "r²SCAN", "program": "our DFT code", "energy_above_hull_meV_per_atom": 73, "magnetic_order": "none"}, "notes_on_the_results": {"notes": ["Within 1.5 eV of the Fermi level the density of states, per eV and atom and averaged over about 0.1 eV, is highest (0.61) at −0.55 eV. It stays above half of that from −2.12 to +0.23 eV, which reaches beyond those 1.5 eV. Within 1.5 eV of the Fermi level it is lowest (0.29) at +0.30 eV."]}, "run_times": {"this_property": ["Our DFT code, r²SCAN single point with density of states, 2 runs (12 atoms, 7×7×7 k-mesh, 12×12×12 k-mesh for the density of states): 56 to 62 s each on 16 vCPUs (Intel Xeon).", "Of these, the runs added for the analysis of the shells (methods run: r²SCAN) used 15 vCPU-minutes.", "Of these, the runs added for the analysis of the Fermi level (methods run: r²SCAN) used 17 vCPU-minutes.", "A calculation may also rest on runs that weren't added for it."]}}